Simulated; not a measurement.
{"formula": "AgCdAsTe3", "space_group": "Cc", "property": "orbital make-up of the electronic states", "method": {"name": "r²SCAN+rVV10, with Löwdin's projections of the states", "program": "our DFT code", "known_error": "In our tests on 61 crystals, our DFT code and VASP agreed within 0.05 eV on a centre and 1 point on a share nine times in ten, but another choice of orbitals often changes a share by 10 to 60% of itself, and typically moves a centre by 0.1 eV, or by 0.3 for an early metal's d and 0.7 for a metal's p."}, "notes": ["Our DFT code projects the states on free atoms' orbitals, made orthogonal by Löwdin's method, and our own script averages over energy, so counts and shares are approximate.", "A shell's centre is the mean energy of the middle 80% of its filled states, over all its element's atoms, and its marks are the means around their 10% and 90% points. Its count includes its share of the bonds, so a formally empty shell has one too.", "In our tests against measurement (in arXiv:1505.05245 and arXiv:2007.11150), r²SCAN put the d states of Zn and Cd 1.6 to 3.2 eV too high.", "Energies are from the valence-band top, and states are counted down to −12 eV, or −17 for Cd 4d, As 4s, As 4p, Te 5s and Te 5p. A shell may have gaps between its marks, so its centre is a mean and needn't be a level. Weight in a distant band can pull a mark far out, and the centre too.", "The shares of the highest filled and the lowest empty state are means over any states that are degenerate with them. Those within 0.3 eV can differ, since a flatter band nearby can outweigh that state.", "The rest of the states lies in shells that aren't named, such as most elements' outer s, or in no orbital, as between the atoms. Most metals' empty p shells aren't projected on, so their neighbours' counts and shares take in part of that weight.", "These states are calculated without spin–orbit coupling, which would split Te 5p.", "The remaining notes are on the crystal's structure and ground state.", "r²SCAN+rVV10 puts Cu's and Ag's filled d levels too high, so such a compound's gap is typically 0.6 to 1.1 eV too narrow, and can close."], "structure": {"cell": {"a": 7.493, "b": 12.527, "c": 8.391, "beta": 116.32}, "sites": [["Ag", "4a", 0, 0.0191, 0], ["Cd", "4a", 0.0373, 0.3125, 0.551], ["As", "4a", 0.5005, 0.151, 0.523], ["Te", "4a", 0.3912, 0.3696, 0.1841], ["Te", "4a", 0.4161, 0.0094, 0.178], ["Te", "4a", 0.4628, 0.3016, 0.7314]], "relaxed_in": "r²SCAN+rVV10", "starting_structure": "a calculated one from the Open Quantum Materials Database"}, "values": {"filled_shells": {"Ag 4d": {"electrons_per_atom": 9.9, "centre_eV": -3.85, "lower_mark_eV": -4.6, "upper_mark_eV": -2.5}, "Cd 4d": {"electrons_per_atom": 10.0, "centre_eV": -8.65, "lower_mark_eV": -8.9, "upper_mark_eV": -8.5}, "As 4s": {"electrons_per_atom": 1.8, "centre_eV": -10.9, "lower_mark_eV": -13.3, "upper_mark_eV": -4.3}, "As 4p": {"electrons_per_atom": 3.1, "centre_eV": -3.8, "lower_mark_eV": -9.1, "upper_mark_eV": -1.4}, "Te 5s": {"electrons_per_atom": 1.9, "centre_eV": -11.03, "lower_mark_eV": -12.9, "upper_mark_eV": -6.8}, "Te 5p": {"electrons_per_atom": 4.5, "centre_eV": -2.56, "lower_mark_eV": -5.3, "upper_mark_eV": -0.6}}, "shares_within_0.3_eV_of_the_valence_band_top_percent": {"Te 5p": 80, "Ag 4d": 10, "As 4p": 3, "As 4s": 1, "Cd 4d": 1, "Te 5s": 1, "the rest": 4}, "shares_within_0.3_eV_of_the_conduction_band_bottom_percent": {"Te 5p": 39, "As 4p": 30, "As 4s": 4, "Te 5s": 4, "Ag 4d": 1, "the rest": 22}, "shares_of_the_highest_filled_state_percent": {"Te 5p": 83, "Ag 4d": 8, "As 4p": 3, "Cd 4d": 1, "Te 5s": 1, "As 4s": 1, "the rest": 3}, "shares_of_the_lowest_empty_state_percent": {"Te 5p": 35, "As 4p": 31, "As 4s": 4, "Te 5s": 3, "Ag 4d": 1, "the rest": 27}}, "ground_state": {"method": "r²SCAN+rVV10", "program": "our DFT code", "energy_above_hull_meV_per_atom": 31, "magnetic_order": "none"}, "run_times": {"this_property": ["Our DFT code, r²SCAN+rVV10 single point with density of states (12 atoms, 100 k-points, 800-point k-mesh for the density of states): 58 s on 16 vCPUs (AMD EPYC)."]}}